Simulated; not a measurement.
{"material": "amorphous SiO₂/largely crystalline HfO₂ with an oxide layer of 50% Lu and 50% Nd", "family": "dipole layers between amorphous silica and largely crystalline hafnia", "design": {"dopant": "Lu", "codopant": "Nd", "share": 50}, "added_cations_1e14_per_cm2": {"Lu": 3.63, "Nd": 3.63}, "method": "Learned potentials made this structure. NEP89 quenched the two films, and PET-MAD relaxed them, and then, with every mass set to 25 u, melted the middle of the stack at 5000 K, held it at 3200 K for 4.5 ps, cooled it to 1400 K in 9 ps and then to 100 K, and relaxed it. r²SCAN in our DFT code at 500 eV (PAW, Γ point, dipole correction) then relaxed it for up to 12 steps, towards 0.12 eV/Å. Atoms tagged 0 stayed where the potentials put them, and those tagged 2 moved as one body. The undoped stacks' and crystalline oxides' values were calculated beforehand in our DFT code, with the same PAW files. A threshold shift is the vacuum step of a blank, which is the same stack with a layer of HfO₂, less this stack's. The learned potential is poor for open 4f shells, so it melted La in place of Nd, and only the DFT relaxation tells the two apart. There Nd is trivalent, with its 4f electrons held in the core, so their levels are left out of the gap.", "check_against_measurements": "This method missed its check: for six elements, differences between mean shifts were 0.32 V off, where 0.25 was allowed and predicting no change gives 0.44. That supports a large change's direction, and not its size. The other quantities are unchecked. No measured shift was compared for Lu. No measured shift was compared for Nd.", "limits": "There is no silicon channel, gate metal or fixed charge, and the layer was put at the interface by hand. The potentials have no explicit long-range electrostatics. PET-MAD's energies favour large dipoles more than r²SCAN's do, so it probably exaggerates differences between layers. The slab's free faces can set its gap. The melt's height is fixed by an assumed volume for each oxide, which the added thickness mostly repeats.", "note": "This is one small glass. Its step scatters from glass to glass by 0.6 to 1.2 V, depending on the layer, so only the mean of many is a prediction. A state's shares are as our DFT code divides it among the atoms, and another division would give other shares.", "caution": "Some of these results are doubtful; see the notes after them.", "zero_of_the_shifts": "The blank only adds HfO₂ to HfO₂, which should shift nothing, yet its vacuum step lies 0.26 ± 0.05 V from that of the stack with no layer, for an unknown cause. So the zero of these shifts is unsure by about that much, and those from the blank were mostly more negative than the measured ones.", "threshold_shift_of_all_cells_V": {"mean": -0.295, "standard_error": 0.064, "cells": 128, "mean_from_the_stack_with_no_layer": -0.03}, "r2SCAN": {"vacuum_step_hafnia_less_silica_eV": -0.314, "slab_gap_eV": 4.226, "highest_filled_state_shares": {"O": 0.91, "Si": 0.01, "Hf": 0.01, "Nd": 0.01, "Lu": 0.06}, "lowest_empty_state_shares": {"O": 0.41, "Si": 0.0, "Hf": 0.59, "Nd": 0.0, "Lu": 0.0}, "threshold_shift_V": -1.082, "largest_force_left_eV_per_angstrom": 0.47, "dopants": {"Lu": {"effective_coordination_number": 4.71, "oxygen_bond_angstrom": 2.173, "share_of_its_oxygens_on_Si": 0.38, "share_of_its_oxygens_on_Hf": 0.46}, "Nd": {"effective_coordination_number": 5.62, "oxygen_bond_angstrom": 2.377, "share_of_its_oxygens_on_Si": 0.33, "share_of_its_oxygens_on_Hf": 0.57}}, "Si_O_Si_bridges": 43, "oxygens_on_one_Si": 11, "O_O_bonds": 0}, "structure_from_the_learned_potentials": {"cell_angstrom": [10.5, 10.5, 29.0], "elements": "O O Si O Si O O O O O Si Si O O O O O O O Si O O Si O O O O O Si O O O O Si O Si O Si O O Si O O O Si O O O Si O Si Si Si Si Si O O O O O O O O O Si Si Si Si O Si O Si O O O Hf O O O O O O O Hf Hf O O O O O Hf Hf O O O O O O Hf Hf O O Hf O Hf O O Hf Hf O Hf Hf O O Hf O Hf O O Hf O O O O O O Hf O Hf O O Hf O O O Hf O Hf Hf O O Hf Hf O O O Nd O O O O Lu Lu O Lu O O Nd O Nd Nd Lu O O", "tags": "11101100100001111100010011001010101110101001101101000000001100000111111121221212111222211121221111211111122112211222122221212222112211121122211211111111111111111111", "positions_angstrom": [[7.191, 3.158, 19.217], [10.375, 4.686, 9.57], [1.21, 0.71, 9.158], [2.556, 7.418, 8.604], [1.539, 2.112, 11.924], [5.273, 5.609, 14.151], [2.048, 0.667, 7.777], [3.734, 3.728, 5.843], [1.23, 9.662, 9.689], [0.396, 8.59, 7.559], [4.088, 7.032, 8.254], [5.14, 9.681, 6.724], [4.251, 5.845, 7.166], [7.896, 4.277, 14.956], [1.938, 1.184, 13.146], [0.017, 2.657, 12.182], [0.245, 7.394, 9.932], [3.737, 5.595, 11.596], [7.866, 5.01, 7.454], [4.957, 4.532, 6.528], [5.914, 10.472, 7.926], [8.293, 10.426, 9.194], [1.022, 4.642, 8.417], [4.654, 8.32, 7.464], [7.329, 8.563, 12.583], [6.515, 8.986, 10.175], [7.579, 8.41, 7.755], [7.849, 2.363, 8.194], [8.904, 2.699, 12.189], [9.134, 9.117, 5.682], [8.846, 8.209, 17.618], [1.551, 3.405, 7.505], [6.965, 4.158, 9.827], [1.189, 8.236, 8.907], [8.328, 4.222, 12.053], [10.255, 6.005, 10.748], [5.466, 0.036, 12.21], [7.139, 3.821, 8.274], [2.584, 3.385, 11.842], [9.204, 5.132, 5.311], [2.456, 4.801, 11.035], [6.347, 9.361, 5.649], [3.873, 10.435, 6.051], [2.381, 4.804, 9.4], [6.028, 9.12, 11.79], [7.524, 7.031, 5.568], [6.375, 5.904, 11.68], [10.276, 1.413, 8.849], [2.306, 0.413, 6.193], [1.776, 1.519, 10.42], [7.704, 5.474, 5.906], [7.001, 9.549, 8.749], [0.225, 5.644, 5.699], [2.143, 3.384, 5.963], [7.676, 8.526, 6.129], [5.615, 3.677, 7.745], [6.231, 4.824, 5.499], [2.024, 1.841, 5.46], [4.938, 6.668, 9.566], [8.478, 1.888, 10.831], [0.423, 7.21, 5.243], [0.58, 5.734, 7.293], [1.295, 9.807, 5.528], [1.266, 4.502, 5.134], [0.193, 8.676, 5.968], [4.95, 6.557, 11.194], [7.575, 5.134, 10.924], [8.721, 1.486, 9.269], [8.59, 6.202, 10.29], [7.503, 2.73, 14.981], [5.689, 5.575, 18.214], [8.379, 8.226, 16.004], [9.242, 6.921, 22.031], [0.443, 8.335, 19.596], [7.492, 9.674, 23.805], [5.744, 8.385, 23.425], [3.949, 5.621, 20.195], [2.246, 4.401, 21.841], [5.991, 0.515, 18.153], [3.996, 1.991, 23.863], [10.329, 9.268, 12.947], [9.28, 7.159, 15.141], [2.705, 7.397, 14.14], [9.248, 3.142, 23.429], [0.493, 0.557, 22.33], [5.75, 4.393, 21.844], [0.498, 1.991, 23.858], [9.597, 2.64, 18.899], [0.548, 0.385, 20.174], [5.651, 8.2, 18.229], [9.242, 8.386, 23.423], [9.11, 4.401, 19.669], [3.989, 9.675, 23.799], [7.493, 7.233, 23.851], [0.871, 8.855, 15.655], [4.017, 0.285, 20.147], [0.641, 2.068, 16.278], [7.444, 5.585, 20.206], [7.494, 5.802, 22.325], [4.044, 6.938, 18.463], [3.819, 0.204, 15.554], [9.355, 0.16, 18.1], [5.712, 9.605, 19.712], [1.76, 2.95, 18.409], [1.555, 3.878, 16.516], [3.991, 7.235, 23.851], [3.994, 4.43, 23.797], [0.525, 1.326, 18.265], [9.239, 9.386, 19.721], [0.489, 9.676, 23.796], [3.992, 5.804, 22.325], [7.308, 6.892, 18.341], [7.559, 8.268, 19.857], [7.498, 1.989, 23.866], [3.994, 0.557, 22.337], [0.495, 4.432, 23.792], [5.688, 4.309, 19.758], [5.748, 9.644, 21.846], [2.244, 6.923, 22.027], [5.748, 3.139, 23.431], [2.246, 1.671, 22.043], [1.194, 5.537, 15.497], [5.743, 6.917, 22.035], [3.96, 8.285, 20.028], [2.241, 9.647, 21.841], [9.246, 4.396, 21.842], [2.247, 3.143, 23.427], [5.747, 1.668, 22.05], [2.304, 9.454, 19.683], [2.506, 8.215, 17.952], [9.244, 1.672, 22.045], [7.495, 0.554, 22.338], [0.485, 5.146, 20.127], [8.04, 2.006, 16.343], [4.019, 6.927, 16.385], [2.243, 8.387, 23.42], [2.341, 5.419, 18.041], [7.781, 1.482, 18.266], [0.493, 5.806, 22.319], [7.498, 4.43, 23.799], [9.238, 9.646, 21.844], [2.385, 4.319, 19.728], [3.56, 5.767, 14.929], [0.494, 7.236, 23.847], [1.137, 5.527, 11.588], [3.281, 3.678, 15.735], [10.216, 0.294, 14.695], [5.952, 2.373, 14.816], [4.131, 3.159, 19.375], [7.582, 0.345, 20.166], [7.052, 7.254, 16.16], [0.546, 7.403, 13.931], [2.965, 8.806, 15.841], [8.374, 9.691, 15.425], [7.267, 6.088, 14.309], [9.008, 5.61, 18.117], [4.826, 8.0, 11.871], [4.06, 1.567, 17.48], [2.219, 0.232, 18.067], [4.326, 1.354, 13.655], [0.453, 7.042, 17.517], [9.098, 8.552, 11.504], [8.393, 2.064, 13.61], [9.759, 6.734, 12.248]]}, "structure_after_r2SCAN": {"cell_angstrom": [10.5, 10.5, 29.0], "elements": "O O Si O Si O O O O O Si Si O O O O O O O Si O O Si O O O O O Si O O O O Si O Si O Si O O Si O O O Si O O O Si O Si Si Si Si Si O O O O O O O O O Si Si Si Si O Si O Si O O O Hf O O O O O O O Hf Hf O O O O O Hf Hf O O O O O O Hf Hf O O Hf O Hf O O Hf Hf O Hf Hf O O Hf O Hf O O Hf O O O O O O Hf O Hf O O Hf O O O Hf O Hf Hf O O Hf Hf O O O Nd O O O O Lu Lu O Lu O O Nd O Nd Nd Lu O O", "tags": "11101100100001111100010011001010101110101001101101000000001100000111111121221212111222211121221111211111122112211222122221212222112211121122211211111111111111111111", "positions_angstrom": [[7.159, 3.722, 18.923], [10.36, 4.684, 9.55], [1.23, 0.7, 9.149], [2.556, 7.418, 8.604], [1.65, 2.129, 11.798], [5.332, 6.352, 13.818], [2.048, 0.667, 7.777], [3.734, 3.728, 5.843], [1.254, 9.665, 9.678], [0.396, 8.59, 7.559], [4.088, 7.032, 8.254], [5.14, 9.681, 6.724], [4.251, 5.845, 7.166], [8.004, 4.805, 14.473], [2.067, 1.191, 12.998], [0.11, 2.581, 12.053], [0.254, 7.402, 9.905], [3.693, 5.686, 11.628], [7.866, 5.01, 7.454], [4.957, 4.532, 6.528], [5.914, 10.472, 7.926], [8.31, 10.421, 9.181], [1.022, 4.642, 8.417], [4.654, 8.32, 7.464], [7.288, 8.554, 12.537], [6.579, 8.988, 10.179], [7.579, 8.41, 7.755], [7.849, 2.363, 8.194], [9.017, 2.843, 12.01], [9.134, 9.117, 5.682], [8.823, 8.819, 17.284], [1.551, 3.405, 7.505], [6.945, 4.177, 9.81], [1.189, 8.236, 8.907], [8.647, 4.395, 11.728], [10.19, 6.038, 10.718], [5.508, 0.11, 12.126], [7.139, 3.821, 8.274], [2.62, 3.447, 11.778], [9.204, 5.132, 5.311], [2.422, 4.881, 11.03], [6.347, 9.361, 5.649], [3.873, 10.435, 6.051], [2.369, 4.851, 9.396], [5.993, 9.163, 11.764], [7.524, 7.031, 5.568], [6.428, 5.956, 11.568], [10.293, 1.404, 8.86], [2.306, 0.413, 6.193], [1.91, 1.566, 10.301], [7.704, 5.474, 5.906], [7.001, 9.549, 8.749], [0.225, 5.644, 5.699], [2.143, 3.384, 5.963], [7.676, 8.526, 6.129], [5.615, 3.677, 7.745], [6.231, 4.824, 5.499], [2.024, 1.841, 5.46], [4.93, 6.641, 9.559], [8.47, 1.937, 10.776], [0.423, 7.21, 5.243], [0.58, 5.734, 7.293], [1.295, 9.807, 5.528], [1.266, 4.502, 5.134], [0.193, 8.676, 5.968], [4.958, 6.589, 11.2], [7.624, 5.24, 10.776], [8.734, 1.487, 9.247], [8.572, 6.325, 10.079], [7.467, 3.307, 14.555], [5.643, 6.13, 17.77], [8.37, 8.848, 15.673], [9.154, 7.477, 21.572], [0.349, 8.86, 19.165], [7.405, 10.229, 23.346], [5.657, 8.94, 22.966], [3.851, 6.167, 19.737], [2.159, 4.957, 21.382], [5.91, 1.052, 17.788], [3.908, 2.547, 23.404], [10.226, 9.584, 12.549], [9.311, 7.722, 14.93], [2.687, 7.894, 13.742], [9.161, 3.698, 22.97], [0.406, 1.113, 21.872], [5.662, 4.948, 21.385], [0.41, 2.547, 23.399], [9.55, 3.243, 18.415], [0.44, 0.924, 19.715], [5.558, 8.739, 17.807], [9.155, 8.941, 22.964], [9.036, 4.971, 19.221], [3.902, 10.231, 23.34], [7.406, 7.789, 23.392], [0.857, 9.351, 15.264], [3.894, 0.862, 19.625], [0.544, 2.58, 15.809], [7.364, 6.178, 19.756], [7.406, 6.358, 21.866], [3.973, 7.473, 18.045], [3.954, 0.674, 15.368], [9.226, 0.757, 17.654], [5.641, 10.129, 19.273], [1.75, 3.416, 17.952], [1.508, 4.399, 16.06], [3.904, 7.791, 23.392], [3.906, 4.986, 23.338], [0.407, 1.875, 17.787], [9.16, 9.948, 19.257], [0.402, 10.232, 23.336], [3.905, 6.36, 21.866], [7.243, 7.464, 17.934], [7.456, 8.844, 19.444], [7.41, 2.545, 23.407], [3.907, 1.113, 21.878], [0.408, 4.988, 23.333], [5.63, 4.883, 19.314], [5.66, 10.199, 21.387], [2.157, 7.479, 21.568], [5.661, 3.695, 22.972], [2.159, 2.227, 21.584], [1.073, 6.083, 15.126], [5.656, 7.473, 21.576], [3.867, 8.844, 19.603], [2.154, 10.203, 21.382], [9.159, 4.952, 21.382], [2.159, 3.699, 22.968], [5.66, 2.224, 21.591], [2.161, 9.947, 19.24], [2.406, 8.692, 17.54], [9.157, 2.227, 21.586], [7.408, 1.11, 21.879], [0.415, 5.699, 19.673], [7.663, 2.679, 16.041], [3.956, 7.43, 15.997], [2.155, 8.943, 22.961], [2.215, 5.914, 17.575], [7.665, 2.062, 17.913], [0.406, 6.362, 21.86], [7.411, 4.985, 23.34], [9.15, 10.202, 21.386], [2.295, 4.85, 19.261], [3.592, 6.278, 14.507], [0.407, 7.792, 23.388], [1.076, 5.572, 11.576], [3.216, 4.251, 15.237], [10.311, 0.685, 14.278], [5.976, 3.078, 13.992], [4.083, 3.736, 18.936], [7.516, 0.899, 19.751], [7.032, 7.898, 15.805], [0.546, 7.783, 13.64], [2.951, 9.312, 15.472], [8.387, 10.279, 15.029], [7.379, 6.7, 13.98], [8.941, 6.197, 17.685], [4.784, 8.083, 11.734], [3.884, 1.981, 17.368], [2.04, 0.684, 17.601], [4.424, 1.6, 13.434], [0.362, 7.557, 17.074], [8.998, 8.69, 11.239], [8.495, 2.396, 13.468], [9.65, 6.878, 12.135]]}, "notes_on_the_results": {"known_limit": "Where our DFT code holds a lanthanide's 4f shell in the core, it uses pslibrary's PAW files with an added f projector. That projector was set by agreement with VASP, so a repeat in VASP isn't wholly independent. "}, "run_times": ["melt and quench of 2 cells with the learned potential PET-MAD, 64 runs (164 atoms): 2,451 to 6,297 s each on 4 vCPUs (AMD EPYC, Intel Xeon).", "r²SCAN relaxation in our DFT code, 128 runs (164 atoms): 128 to 1,250 s each on 16 vCPUs (AMD EPYC, Intel Xeon).", "HSE06 single point in our DFT code, 4 runs (164 atoms): 422 to 1,020 s each on 16 vCPUs (AMD EPYC, Intel Xeon)."]}